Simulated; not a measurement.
{"film": "amorphous In–Ga–Zn oxide (In:Ga:Zn = 2:1:3)", "defect": "one added H", "series": "Added H atoms in amorphous In–Ga–Zn oxide (In:Ga:Zn = 2:1:3), from site to site", "method": "Plane-wave PAW DFT in our DFT code, at the one k-point (¼, ¼, ¼) and at the film's own fixed lattice. r²SCAN found the structures, with the middle of a smooth cutoff at 330 eV in the searches and then at 540 eV. HSE06, DD-PBE0 and HISS are single points at those structures, at 510 eV. DD-PBE0 has 1/ε∞ = 0.26 of exact exchange, by the film's calculated ε∞, and HISS is a double range-separated hybrid. An even number of electrons was relaxed without spin, and then tested for a lower magnetic state in r²SCAN, but in the hybrids only at saddles with a narrow gap. \"HSE06, relaxed\" is no single point, but has each structure converged again in HSE06. At each charge DFT relaxed starting structures about the site, and for a full shell that stayed there a learned potential proposed more. The lowest form at the site was taken, which needn't be the lowest in the cell. Where hops were searched, it then settled, step by step, into any lower minimum that it reaches with its electrons kept, either over less than 0.2 eV or, if that minimum is no hop away, by a way no higher than its lowest hop. Values are for the settled form unless they say otherwise. H was searched throughout one sphere, of radius 3.5 Å about an O, so its forms lie at different places. At +1 it's a hydroxyl. At −1 it was searched as H⁻ on metal, and separately as a hydroxyl beside two electrons that metals trap within 4.2 Å of the H, and a level takes the lower of those in each method unless it says otherwise. That second search mostly began by drawing two metals together as the O between them made way. It had no learned potential, hops or settling, so how fast its form arises is unknown, and charge 0 wasn't started from it. A formation energy has the Fermi level at the conduction edge, counts O from ½O₂ and H from ½H₂ at rest, and has Kumagai and Oba's correction for a charge's images. A level (q/q′) is the Fermi level at which those charges tie. Levels are counted from the same method's conduction edge in the perfect cell, with its atoms at rest, so a negative one is in the gap and a positive one in the band. That edge is at Γ, from a 2×2×2 mesh. Electrons that spread over more than a quarter of the atoms are the band's, and give no value. Atoms' shares and charges, lengths and harmonic wavenumbers are r²SCAN's. A free energy adds the ideal gas and three modes for each atom that comes or goes, and no other change in the film's vibrations or edges. To see whether the glass itself had relaxed, each full shell's form was undone, with any missing O put back in the best of up to 25 holes. A form one hop away wasn't, and may include such a gain. It's the end of one of the lowest few hops, and others may end lower. In, Ga and Zn count as bonded to O within 2.65, 2.35 and 2.5 Å, and to H within 2.45, 2.2 and 2.25. A bond to O is broken or made if it passes that by 0.15 Å on both sides. Coordinates are in Å from the O, the vacant site, the H or the middle of two H.", "film's_making": "The film is modelled by 7 cubic, periodic and stoichiometric cells of 162 atoms, with no surface and no hydrogen of their own. A learned potential cooled each from a melt, at 10 K/ps from 1,900 to 700 K, at no pressure. 3 more of this film's cells were dropped for beginning to crystallise. r²SCAN relaxed the cells to zero pressure, though a cube keeps a shear stress of about 1 GPa, and aged them: it put a vacancy (neutral, and +2) or a proton at each O, or a hydride beside each metal atom, relaxed, undid that and relaxed again, and kept any form that was over 0.04 eV lower with no O–O or metal–metal bond. A wider search can still find lower ones. A sputtered or ALD film isn't made so, and its structure may differ.", "known_errors": "At 34 sites r²SCAN's search was repeated with twice the effort and another seed. Of their 60 forms, 49 kept their energy within 0.05 eV. Seven came out lower, by up to 0.4 eV (about 30% of r²SCAN's gap), and four higher, by up to 0.75. Forms in five compositions were relaxed again in cells eight times as large, in r²SCAN at the lower cutoff and with no new search. Some bare vacancies then gave their electrons to the band, and fell by 0.4 to 1.5 eV (30% of r²SCAN's gap or more), so the small cell can hold forms that a film wouldn't. They were all three neutral ones whose filled level lay within 0.3 eV of the conduction edge, three of 13 from there to 0.7, and seven of nine at +1 within 0.6, but none of 13 deeper forms. With electrons kept at the defect, 39 levels moved by 0.05 eV (root mean square; 4% of that gap), and 81 formation energies by 0.06, but 20 others, in which more than five atoms move over 0.5 Å, by 0.18 (15%). At the same structures, 16 r²SCAN levels differed in VASP by 0.04 eV, and 40 formation energies by 0.07 (root mean squares; 3 and 5% of the gap). From each method's conduction edge, 29 levels lay on average 0.57 eV higher in r²SCAN than in the RPA with G₀W₀'s edge, and 0.40 higher in HSE06 (19 and 14% of G₀W₀'s gap). DD-PBE0's and HISS's differed from the RPA's by 2 and 5% of it (root mean squares), though their gaps are 17% wider. Those tests were made before the hydroxyl was searched at −1. With about twice the starts its energy stayed within 0.05 eV at 17 of 24 sites, fell at six, by up to 0.3 eV (about 25% of r²SCAN's gap), and rose at one, by 0.4. A site then also starts from the whole cell's other minima, which lowered about one in eight, by a median of 0.3 eV and up to 1.2. Others may be missed by as much. In cells eight times as large, 20 forms with two electrons trapped beside one H were relaxed again too. Five of the nine whose filled level lay over r²SCAN's conduction edge or within 0.3 eV of it gave them to the band, but none of 11 deeper ones. With their electrons kept, their levels moved by 0.05 eV (root mean square; 3% of r²SCAN's gap). With the hydroxyl, 13 r²SCAN levels differed in VASP by 0.02 eV (2% of the gap), and 11 lay on average 0.57 eV over the RPA's, HSE06's 0.36 over, DD-PBE0's 0.04 under and HISS's 0.06 over (19, 12, 1 and 2% of G₀W₀'s gap). The correction for images puts its whole charge at the H, which by a model of two point charges lowers its level by about 0.02 eV.", "lab_check": "We found no measured thermodynamic level or formation energy of this defect in an amorphous film, so those and their trends with composition are unchecked. r²SCAN and HSE06 make H a shallow donor in crystalline ZnO, In₂O₃ and β-Ga₂O₃, as H or muonium is observed to be, while DD-PBE0 and HISS put its (+1/−1) level 0.3 eV under β-Ga₂O₃'s conduction edge. In dense amorphous InGaZnO₄ each method makes the lowest H⁺ stabler than the lowest H⁻ up to the conduction edge, in all eight cells, and in HSE06 no neutral atom was stable at any of 58 sites, as measured carriers and muons imply. A hydroxyl beside two trapped electrons, which was searched after that check, is stabler than the cell's lowest H⁺ at the edge in one of them in DD-PBE0 and HISS, and in none in r²SCAN or HSE06. With no bar set, H⁻'s filled level there (at the 50 or so sites where it stood out from the valence band) was on average 27% shallower in HSE06 than a measured state that grows with H but may be OH's, and 3 to 6% deeper in HISS and DD-PBE0. Five of hydrogen's harmonic wavenumbers in crystalline ZnO and In₂O₃ were 5.3% from measured ones in r²SCAN (root mean square, with the stretches' anharmonicity taken out), which just misses our bar of 5%. HSE06's gap of amorphous InGaZnO₄ is 21% under measured ones, and DD-PBE0's and HISS's are 8 to 9% over.", "cell": {"atoms": "In24 Ga12 Zn36 O90", "side_Å": 12.76, "film's_density_g/cm³": 6.06}, "site": "cell 7, site 161, an O that was chosen at random, apart from its cell's others", "cell's_gap_eV": {"r²SCAN": 1.11, "HSE06": 2.24, "DD-PBE0": 3.03, "HISS": 3.15, "HSE06, relaxed": 2.29}, "calculated_static_permittivity_in_the_correction": 14.4, "charges": [{"charge": "+1", "starting_structures": "55, of which 11 went to another place or bonding", "hydrogen_is": "a hydroxyl", "hydrogen": [{"nearest_O_Å": 0.995, "next_O_Å": 1.77, "between_those_O_Å": 2.75, "nearest_O's_metals": "Zn at 2.00 Å (4 O), Zn at 2.04 Å (4 O), In at 2.46 Å (6 O)", "Bader_charge_e": 0.61}], "from_the_chosen_site_Å": 2.75, "film's_change": {"furthest_move": "Zn by 1.13 Å", "move_over_0.5_Å": "1 Zn", "bonds_broken": "1 Zn–O", "bonds_made": "1 In–O and 1 Zn–O"}, "atoms_within_3.5_Å_xyz": "H 0.00 0.00 0.00; O 0.44 -0.63 -0.63; O -0.52 1.13 1.26; Zn -0.48 -0.48 -2.41; Zn -1.39 -0.56 2.00; Zn -0.08 -2.56 -0.22; In 2.68 0.03 0.14; O 2.01 2.18 0.38; O -0.86 -2.49 1.57; O 2.18 -0.23 2.19; O -2.50 -0.37 -1.83; In 0.18 3.18 0.12; In 1.32 1.68 2.44; Zn -1.75 1.98 -2.22", "H's_wavenumbers_cm⁻¹": [3132, 1064, 1039], "formation_energy_eV": {"r²SCAN": -0.85, "HSE06": -0.66, "DD-PBE0": -0.33, "HISS": -0.34, "HSE06, relaxed": -0.63}, "of_which_the_images'_correction_in_r²SCAN_eV": 0.11, "a_lower_form_one_hop_away": {"hop": "the proton moves to another O", "barrier_in_r²SCAN_eV": 0.74, "formation_energy_eV": {"r²SCAN": -0.95, "HSE06": -0.72, "DD-PBE0": -0.39, "HISS": -0.4, "HSE06, relaxed": -0.69}}}, {"charge": "0", "searched_without": "any start from the hydroxyl beside trapped electrons, which with one electron may be a form too, and the lowest", "starting_structures": "2, of which 1 gave electrons to the conduction band", "hydrogen_is": "H on metal", "hydrogen": [{"nearest_O_Å": 2.197, "its_metals": "Zn at 1.83 Å (4 O), Zn at 1.88 Å (4 O)", "Bader_charge_e": -0.12}], "from_the_chosen_site_Å": 2.81, "film's_change": {"furthest_move": "O by 0.15 Å"}, "formation_energy_eV": {"r²SCAN": 2.15, "HSE06": 2.44, "DD-PBE0": 2.45, "HISS": 2.59}}, {"charge": "−1", "searched_as": "H⁻ on metal", "starting_structures": "45, of which 6 went to another place or bonding and 12 gave electrons to the conduction band", "hydrogen_is": "H on metal", "hydrogen": [{"nearest_O_Å": 2.443, "its_metals": "Zn at 1.63 Å (3 O), Zn at 1.66 Å (4 O)", "Bader_charge_e": -0.41}], "from_the_chosen_site_Å": 2.76, "film's_change": {"furthest_move": "O by 0.79 Å", "move_over_0.5_Å": "1 O", "bonds_made": "1 Ga–O"}, "atoms_within_3.5_Å_xyz": "H 0.00 0.00 0.00; Zn -1.04 0.12 -1.26; Zn -0.37 -1.08 1.20; O 1.55 -0.62 1.78; O -2.24 0.37 1.07; O 0.03 -1.13 -2.37; O 2.23 0.87 -1.16; O -0.67 2.01 -1.67; Zn -1.45 2.21 0.77; O 0.64 2.49 1.03; Zn 2.76 -0.40 0.22; O -0.33 -2.81 0.40; Ga 1.77 -0.46 -2.33; Zn 1.17 1.24 2.47; In 1.31 2.74 -1.02; O -1.21 -1.26 2.99; O 2.59 -1.87 -1.37; In 0.74 -3.13 -1.36; O -2.88 -0.52 -1.90", "H's_wavenumbers_cm⁻¹": [1693, 1158, 635], "highest_filled_Kohn–Sham_level_with_over_8%_on_H,_where_near_or_over_the_valence_edge_eV": {"r²SCAN": -0.64, "HSE06": -1.58, "DD-PBE0": -2.36, "HISS": -2.35, "HSE06, relaxed": -1.65}, "formation_energy_eV": {"r²SCAN": 1.8, "HSE06": 1.69, "DD-PBE0": 1.35, "HISS": 1.35, "HSE06, relaxed": 1.66}, "of_which_the_images'_correction_in_r²SCAN_eV": 0.1, "a_lower_form_one_hop_away": {"hop": "H moves among the metals", "barrier_in_r²SCAN_eV": 0.34, "formation_energy_eV": {"r²SCAN": 1.67, "HSE06": 1.54, "DD-PBE0": 1.2, "HISS": 1.29}}, "to_add_for_a_free_energy_eV": {"for its H, against 0.05 bar of H₂": {"100 °C": 0.33, "250 °C": 0.45}}}, {"charge": "−1", "searched_as": "a hydroxyl beside two trapped electrons", "starting_structures": "94, of which 10 went to another place or bonding, 6 trapped their charge elsewhere in the film and 57 gave electrons to the conduction band. The structure given was relaxed from a minimum of another search in this cell", "hydrogen_is": "a hydroxyl", "hydrogen": [{"nearest_O_Å": 0.981, "next_O_Å": 2.02, "between_those_O_Å": 2.99, "nearest_O's_metals": "Zn at 1.98 Å (4 O), Zn at 2.09 Å (4 O), Zn at 2.22 Å (3 O)", "Bader_charge_e": 0.58}], "trapped_electrons": {"of_the_highest_filled_level": "In with 3 O has 23% (and gains 0.86 e), Zn with 3 O has 14% (and gains 0.25 e)", "closest_of_those_metals": "In–Zn at 2.71 Å, against 3.33 in the perfect film"}, "from_the_chosen_site_Å": 2.78, "film's_change": {"furthest_move": "O by 1.48 Å", "move_over_0.5_Å": "4 O, 1 Ga, 2 Zn and 1 In", "bonds_broken": "4 In–O, 2 Ga–O and 2 Zn–O", "bonds_made": "2 In–O, 1 Ga–O and 2 Zn–O"}, "atoms_within_3.5_Å_xyz": "H 0.00 0.00 0.00; O -0.37 -0.23 0.88; O 0.55 0.81 -1.77; Zn 2.01 -0.41 -1.20; Zn -2.18 -0.89 0.42; Zn -0.44 1.71 1.66; O -0.97 2.68 0.07; Zn 0.34 -1.97 2.06; O 3.01 -0.20 0.36; Ga 0.18 -0.33 -3.17; O 1.14 -1.79 -2.44; O -1.91 -2.58 -0.41; O 1.61 2.15 1.96; O -3.31 0.46 -0.60; In -0.13 2.85 -1.89", "H's_wavenumbers_cm⁻¹": [3434, 935, 883], "trapped_electrons'_Kohn–Sham_level_eV": {"r²SCAN": -0.61, "HSE06": -1.3, "DD-PBE0": -2.04, "HISS": -1.84, "HSE06, relaxed": -1.35}, "formation_energy_eV": {"r²SCAN": 1.14, "HSE06": 0.89, "DD-PBE0": 0.54, "HISS": 0.55, "HSE06, relaxed": 0.85}, "of_which_the_images'_correction_in_r²SCAN_eV": 0.06, "relaxed_at_+1,_in_r²SCAN_at_the_lower_cutoff": {"over_the_form_given_at_+1_eV": 0.35, "film's_furthest_atom_from_its_first_place_Å": 0.82}}], "level_(+1/−1)_from_the_conduction_edge_eV": {"r²SCAN": 1.0, "HSE06": 0.77, "DD-PBE0": 0.43, "HISS": 0.45, "HSE06, relaxed": 0.74}, "that_level_with_each_form_at_−1_eV": {"searched as H⁻ on metal": {"r²SCAN": 1.33, "HSE06": 1.18, "DD-PBE0": 0.84, "HISS": 0.84, "HSE06, relaxed": 1.15}, "searched as a hydroxyl beside two trapped electrons": {"r²SCAN": 1.0, "HSE06": 0.77, "DD-PBE0": 0.43, "HISS": 0.45, "HSE06, relaxed": 0.74}}, "that_level_with_the_lower_forms_one_hop_away_eV": {"r²SCAN": 1.05, "HSE06": 0.81, "DD-PBE0": 0.46, "HISS": 0.48, "HSE06, relaxed": 0.77}, "stable_charge_at_the_conduction_edge,_before_any_hop": {"r²SCAN": "+1", "HSE06": "+1", "DD-PBE0": "+1", "HISS": "+1", "HSE06, relaxed": "+1"}, "those_methods_agree_on_it": true, "notes": ["At charge +1, the film doesn't go back once the defect is undone, but in r²SCAN stays 0.26 eV over where it began.", "At charge 0, in relaxed HSE06, the electrons lie in the conduction band, so there is no value.", "At charge 0, the program warns of gap_may_close in relaxed HSE06.", "At charge 0, relaxing in HSE06 led to another structure, with a move of 1.6 Å, so that has no value.", "In the second form at −1, a start whose charge was trapped further off, and so doesn't count as this defect's, lay 0.3 eV lower in the search.", "In the second form at −1, the film doesn't go back once the defect is undone, but in r²SCAN stays 0.27 eV over where it began."], "note_on_the_runs": "A run of rough relaxations has up to four, with the time of all and the steps of the longest.", "run_times": ["rough r²SCAN relaxations of a search, in our DFT code, 57 runs (162 to 163 atoms): 66 to 1,742 s each on 4 vCPUs (AMD EPYC, Intel Xeon).", "relaxations with a learned potential, and not DFT, 2 runs (163 atoms): 6 to 7 s each on one shared H100.", "r²SCAN relaxation and single point, in our DFT code, 6 runs (162 to 163 atoms): 148 to 512 s each on 8 vCPUs (AMD EPYC, Intel Xeon).", "single points in HSE06, DD-PBE0, HISS, with the search for lower states, in our DFT code, 5 runs (162 to 163 atoms): 38 to 118 s each on one H100.", "HSE06 relaxation and single point, in our DFT code, 4 runs (163 atoms): 26 to 60 s each on one H100.", "r²SCAN force constants by finite differences, in our DFT code, 3 runs (163 atoms): 164 to 293 s each on 8 vCPUs (AMD EPYC).", "the molecule H₂ in each method, in our DFT code (2 atoms): 46 s on one H200.", "rough r²SCAN relaxations of a search, in our DFT code (162 atoms): 7 s on one H200.", "r²SCAN relaxation and single point, in our DFT code (162 atoms): 12 s on one H200.", "HSE06 relaxation and single point, in our DFT code (162 atoms): 19 s on one H200.", "single points in r²SCAN, HSE06, DD-PBE0, HISS, with the search for lower states, in our DFT code (162 atoms): 110 s on one H200.", "single points in HSE06, with the search for lower states, in our DFT code (162 atoms): 32 s on one H200."]}